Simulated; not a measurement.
{"title": "Infrared bands before and after a step. First ligand exchange, on AlN(10-10), with one OH on each top Al and one H on each top N: SiMe₃(NMe₂) binds at O–H and loses NMe₂ as HNMe₂", "sort": "first ligand exchange", "process": "Steps of this sort occur in an inhibitor's adsorption for area-selective deposition. These molecules and this surface are one of many combinations that were calculated for comparison, and need not be a working process.", "equation": "O–H* + SiMe₃(NMe₂) → O–SiMe₃* + HNMe₂", "notation": "A star marks what is bound to the surface. Me is methyl and NMe₂ is dimethylamido.", "surface": "AlN(10-10), with one OH on each top Al and one H on each top N", "molecules": ["SiMe₃(NMe₂), (dimethylamino)trimethylsilane (DMATMS)", "HNMe₂, dimethylamine"], "series": [{"series": "on several surfaces: SiMe₃(NMe₂) binds at X–H and loses NMe₂ as HNMe₂", "what_changes": "the surface", "here": "AlN(10-10), with one OH on each top Al and one H on each top N"}], "method": {"structures": "The slab was cut from the bulk crystal, with 4 bilayers and the same ending on its back. That and the lowest 2 bilayers are held. The best arrangements from annealing with the learned potential PET-MAD-S were at most 0.01 eV lower in DFT. The cell has r²SCAN+rVV10's own lattice constants. A learned potential (or in a few steps a rule) proposed the step's product, and r²SCAN+rVV10 in our DFT code relaxed it and the surface before the step. Lower forms may exist. The periodic cell is 10.56 by 9.95 Å at 118°, with about 10 Å of vacuum along z. For this record each method relaxed all but the 66 held atoms again, in that same cell, by our quasi-Newton optimiser on VASP's forces, to 0.015 eV/Å unless a doubt says otherwise.", "dft": "Plane-wave PAW DFT in VASP 6.6.1, with a cutoff of 520 eV, the Γ point alone, Gaussian smearing of 0.01 eV, a dipole correction, and no spin unless a note says so. A value is r²SCAN+rVV10's unless it names another method.", "vibrations": "Each method's force constants are from central differences of its forces, at ±0.03 Å, or ±0.015 Å for an H on C, N, O, F or another H. Only the atoms whose positions are listed move: the added and the reacting groups, some other groups whose bond to H the step stretches, shortens or turns, and some of the atoms that hold them. The others are held in place, and atoms that a translation of the slab relates share their constants.", "bands": "A band gathers nearby modes with one assignment, and gives their summed intensity and their mean wavenumber, weighted by the intensities of r²SCAN+rVV10's modes. Another method's modes, and those with every moving H replaced by D, are matched by overlap, and left out where that is poor. Modes under 300 cm⁻¹ aren't given, nor the slab's own, nor most that are dark because like groups move out of phase. A band's coupling is the kinetic energy that the held neighbours would have as free masses, as a share of its own. It's stated from 4%, where the band is less sure, and the band is left out from 8%, or from 30% for a ligand's own motion. Some that are given still lie among the slab's own phonons, and would mix with them.", "assignments": "Our code makes the assignments, by each bond's share of the potential energy and the bends' kinetic energies. Shares are rough for bends, and for bonds in a ring or a bridge, so a name with a share under half is unsure too. “On” lists a group's bonded neighbours, and a dash says nothing of a bond's order. Symmetric and antisymmetric compare a bridge's bonds to like atoms, and otherwise the like bonds of the atom that is named first. A skeletal bend changes the directions of the named atom's bonds to heavy atoms. Its share is scaled down above 1100 cm⁻¹, where such motion is mostly recoil. A group is called hydrogen-bonded if its H points towards a C, N, O or F within 2.2 Å, and weakly so within 2.6 Å. Those limits are 2.3 and 2.9 Å for a heavier chalcogen or halogen, and 1.8 and 2.05 Å for a hydride. A force constant is the Cartesian one between the bond's two atoms, along the bond, and not a valence one.", "intensities": "An intensity is the usual double-harmonic one, per mole of cells, for only the named directions of the field. The normal one is from the slope of the whole cell's dipole, so it includes the slab's screening, and is that for a field in the vacuum. That slope is found from the forces in fields of ±0.1 V/Å. The in-plane one sums both directions, from PBEsol's Born charges by perturbation theory, with no dipole correction. These are rough on so few k-points, and what their sum misses zero by is taken off the slab's own heavy atoms. ", "anharmonicity": "“With anharmonicity” is an estimate for stretches of H, which takes each bond as a Morse oscillator whose exponent is from DFT's forces at ±0.06 Å, with one exponent for all of a carbon's H. It's rough for hydrogen-bonded groups."}, "known_errors": ["Against 31 measured bands of groups on semiconductors, r²SCAN+rVV10's wavenumbers (with anharmonicity for stretches of H, and otherwise harmonic) are a median 0.6% off, or 12 cm⁻¹, with 12 too high. 30 are within 6%, and the worst is 7% off. Of 23 differences of 20 cm⁻¹ or more between like bands, 23 have the right sign, and their median error is 30%. That passed our marks, which were a median of 2.5%, nine in ten within 6%, four signs in five, and differences to 50%.", "Intensities weren't checked on surfaces. In 21 measured bands of 8 small gases, r²SCAN+rVV10's are a median 18% off, and lie between 0.7 and 1.6 times the measured ones, which are themselves unsure by 10 to 20%.", "On 10 structures, letting one more shell of atoms move moved the bands above 1200 cm⁻¹ by a median of under 0.1% (at most 0.9%), and moved or split the lower ones by a median 0.7% (at most 7.4%). The former's intensities of over 10 km/mol changed by a median of under 1% (at most 87%).", "On 10 structures, a cutoff of 800 eV with finer grids (or on a metal a finer k-mesh and semicore shells) moved the bands above 1200 cm⁻¹ by a median 0.4% (at most 0.9%), and moved or split the lower ones by a median 0.2% (at most 2.1%). The former's intensities of over 10 km/mol changed by a median 3% (at most 25%).", "Wavenumbers are unscaled, and are for this one structure at rest, with its periodic images moving in phase. Overtones, Fermi resonances, line widths, temperature, other conformers and sites, and coupling to groups that are held are all left out."], "before_the_step": {"moving_atoms": "Al₃H₃O₃", "modes_given": "9 of 27", "bands": [{"assignment": "O–H stretch of weakly hydrogen-bonded OH on Al", "at": "O97 O101 O107", "modes": 3, "harmonic_per_cm": {"r²SCAN+rVV10": 3751, "rev-vdW-DF2": 3617, "PBEsol": 3616}, "range_per_cm": [3751, 3760], "with_anharmonicity_per_cm": 3559, "harmonic_with_D_per_cm": 2732, "bond_Å": {"r²SCAN+rVV10": 0.965, "rev-vdW-DF2": 0.976, "PBEsol": 0.977}, "force_constant_eV_per_Å2": 48.5, "hydrogen_bond": "2.35 Å from H to O"}, {"assignment": "bend of OH on Al", "at": "O97 O101 O107", "share_percent": 62, "mixed_with": "Al–O stretch of OH on Al (24%)", "modes": 3, "harmonic_per_cm": {"r²SCAN+rVV10": 838, "rev-vdW-DF2": 831, "PBEsol": 834}, "range_per_cm": [799, 839], "harmonic_with_D_per_cm": 614}, {"assignment": "Al–O stretch of OH on Al", "at": "O97 O101 O107", "share_percent": 70, "mixed_with": "bend of OH on Al (15%)", "modes": 3, "harmonic_per_cm": {"r²SCAN+rVV10": 786, "rev-vdW-DF2": 757, "PBEsol": 760}, "range_per_cm": [760, 787], "harmonic_with_D_per_cm": 793, "bond_Å": {"r²SCAN+rVV10": 1.735, "rev-vdW-DF2": 1.752, "PBEsol": 1.749}, "force_constant_eV_per_Å2": 19.3}], "strongest_left_out_for_their_coupling": ["torsion of OH on Al"], "positions_Å": "Al85 -2.14 7.29 15.91; Al87 0.60 8.75 15.91; Al90 -4.87 5.83 15.91; O97 -1.94 6.73 17.54; H98 -1.23 7.13 18.06; O101 0.79 8.19 17.54; H102 1.50 8.58 18.06; O107 -4.68 5.26 17.54; H108 -3.97 5.66 18.06"}, "after_the_step": {"moving_atoms": "Al₃SiC₃H₁₁O₃", "modes_given": "34 of 63", "bands": [{"assignment": "O–H stretch of weakly hydrogen-bonded OH on Al", "at": "O107", "modes": 1, "harmonic_per_cm": {"r²SCAN+rVV10": 3813, "rev-vdW-DF2": 3686, "PBEsol": 3663}, "with_anharmonicity_per_cm": 3624, "harmonic_with_D_per_cm": 2775, "bond_Å": {"r²SCAN+rVV10": 0.961, "rev-vdW-DF2": 0.971, "PBEsol": 0.974}, "force_constant_eV_per_Å2": 49.5, "hydrogen_bond": "2.34 Å from H to C"}, {"assignment": "O–H stretch of hydrogen-bonded OH on Al", "at": "O101", "modes": 1, "harmonic_per_cm": {"r²SCAN+rVV10": 3690, "rev-vdW-DF2": 3542, "PBEsol": 3505}, "with_anharmonicity_per_cm": 3489, "harmonic_with_D_per_cm": 2687, "bond_Å": {"r²SCAN+rVV10": 0.968, "rev-vdW-DF2": 0.979, "PBEsol": 0.983}, "force_constant_eV_per_Å2": 46.9, "hydrogen_bond": "2.10 Å from H to O"}, {"assignment": "antisymmetric C–H stretch of CH₃ on Si", "at": "C134 C138 C142", "modes": 6, "harmonic_per_cm": {"r²SCAN+rVV10": 3084, "rev-vdW-DF2": 3000, "PBEsol": 3029}, "range_per_cm": [3077, 3109], "by_field_per_cm": {"normal": 3087, "in_plane": 3082}, "with_anharmonicity_per_cm": 2957, "harmonic_with_D_per_cm": 2280, "normal_intensity_km_per_mol": {"r²SCAN+rVV10": 22, "rev-vdW-DF2": 20, "PBEsol": 11}, "in_plane_intensity_km_per_mol": {"PBEsol": 30}, "bond_Å": {"r²SCAN+rVV10": 1.095, "rev-vdW-DF2": 1.103, "PBEsol": 1.104}, "force_constant_eV_per_Å2": 29.9}, {"assignment": "symmetric C–H stretch of CH₃ on Si", "at": "C134 C138 C142", "modes": 3, "harmonic_per_cm": {"r²SCAN+rVV10": 3002, "rev-vdW-DF2": 2925, "PBEsol": 2941}, "range_per_cm": [2997, 3006], "with_anharmonicity_per_cm": 2874, "harmonic_with_D_per_cm": 2157, "normal_intensity_km_per_mol": {"r²SCAN+rVV10": 1.4, "rev-vdW-DF2": 1.8, "PBEsol": 2.3}, "in_plane_intensity_km_per_mol": {"PBEsol": 29}, "bond_Å": {"r²SCAN+rVV10": 1.095, "rev-vdW-DF2": 1.104, "PBEsol": 1.104}, "force_constant_eV_per_Å2": 29.8}, {"assignment": "antisymmetric deformation of CH₃ on Si", "at": "C134 C138 C142", "modes": 6, "harmonic_per_cm": {"r²SCAN+rVV10": 1460, "rev-vdW-DF2": 1420, "PBEsol": 1396}, "range_per_cm": [1433, 1466], "harmonic_with_D_per_cm": 1053, "in_plane_intensity_km_per_mol": {"PBEsol": 9.0}}, {"assignment": "umbrella of CH₃ on Si", "at": "C134 C138 C142", "modes": 3, "harmonic_per_cm": {"r²SCAN+rVV10": 1255, "rev-vdW-DF2": 1228, "PBEsol": 1199}, "range_per_cm": [1251, 1267], "by_field_per_cm": {"normal": 1266, "in_plane": 1253}, "harmonic_with_D_per_cm": 1000, "normal_intensity_km_per_mol": {"r²SCAN+rVV10": 21, "rev-vdW-DF2": 19, "PBEsol": 25}, "in_plane_intensity_km_per_mol": {"PBEsol": 120}}, {"assignment": "Si–O stretch of O on Al and Si", "at": "O97", "share_percent": 60, "mixed_with": "Al–O stretch of O on Al and Si (38%)", "modes": 1, "harmonic_per_cm": {"r²SCAN+rVV10": 1042, "rev-vdW-DF2": 997, "PBEsol": 1004}, "harmonic_with_D_per_cm": 1045, "bond_Å": {"r²SCAN+rVV10": 1.641, "rev-vdW-DF2": 1.658, "PBEsol": 1.654}, "force_constant_eV_per_Å2": 24.7}, {"assignment": "rock of CH₃ on Si", "at": "C134 C138 C142", "share_percent": 61, "mixed_with": "bend of OH on Al (17%)", "modes": 4, "harmonic_per_cm": {"r²SCAN+rVV10": 854, "rev-vdW-DF2": 842, "PBEsol": 840}, "range_per_cm": [850, 868], "by_field_per_cm": {"normal": 867, "in_plane": 853}, "harmonic_with_D_per_cm": 708}, {"assignment": "Al–O stretch of OH on Al", "at": "O101 O107", "share_percent": 76, "mixed_with": "motion of the slab's own bonds (15%)", "modes": 2, "harmonic_per_cm": {"r²SCAN+rVV10": 785, "rev-vdW-DF2": 756, "PBEsol": 758}, "range_per_cm": [781, 795], "harmonic_with_D_per_cm": 785, "bond_Å": {"r²SCAN+rVV10": 1.732, "rev-vdW-DF2": 1.748, "PBEsol": 1.747}, "force_constant_eV_per_Å2": 19.5}, {"assignment": "rock of CH₃ on Si", "at": "C134 C138 C142", "share_percent": 62, "mixed_with": "antisymmetric Si–C stretch of CH₃ on Si (26%)", "modes": 2, "harmonic_per_cm": {"r²SCAN+rVV10": 749, "rev-vdW-DF2": 734, "PBEsol": 727}, "range_per_cm": [743, 758], "harmonic_with_D_per_cm": 613, "normal_intensity_km_per_mol": {"r²SCAN+rVV10": 1.1, "rev-vdW-DF2": 1.1, "PBEsol": 4.7}}, {"assignment": "bend of OH on Al", "at": "O107", "share_percent": 65, "mixed_with": "Al–O stretch of OH on Al (20%)", "modes": 1, "harmonic_per_cm": {"r²SCAN+rVV10": 726, "rev-vdW-DF2": 713, "PBEsol": 721}}, {"assignment": "antisymmetric Si–C stretch of CH₃ on Si", "at": "C134 C138 C142", "share_percent": 53, "mixed_with": "rock of CH₃ on Si (43%)", "modes": 2, "harmonic_per_cm": {"r²SCAN+rVV10": 676, "rev-vdW-DF2": 663, "PBEsol": 656}, "range_per_cm": [668, 688], "harmonic_with_D_per_cm": 547, "normal_intensity_km_per_mol": {"r²SCAN+rVV10": 0.0, "rev-vdW-DF2": 0.0, "PBEsol": 0.0}, "bond_Å": {"r²SCAN+rVV10": 1.869, "rev-vdW-DF2": 1.879, "PBEsol": 1.873}, "force_constant_eV_per_Å2": 14.6}, {"assignment": "symmetric Si–C stretch of CH₃ on Si", "at": "C134 C138 C142", "share_percent": 58, "modes": 1, "harmonic_per_cm": {"r²SCAN+rVV10": 648, "rev-vdW-DF2": 629, "PBEsol": 633}, "normal_intensity_km_per_mol": {"r²SCAN+rVV10": 0.5, "rev-vdW-DF2": 0.2, "PBEsol": 0.0}, "bond_Å": {"r²SCAN+rVV10": 1.869, "rev-vdW-DF2": 1.879, "PBEsol": 1.873}, "force_constant_eV_per_Å2": 14.6}, {"assignment": "torsion of OH on Al", "at": "O101", "coupling_percent": 7, "modes": 1, "harmonic_per_cm": {"r²SCAN+rVV10": 578, "rev-vdW-DF2": 589, "PBEsol": 629}, "harmonic_with_D_per_cm": 417}], "strongest_left_out_for_their_coupling": ["symmetric Si–C stretch of CH₃ on Si", "torsion of OH on Al", "skeletal bend at Si on three C and O"], "positions_Å": "Al85 -2.15 7.29 15.94; Al87 0.62 8.76 15.92; Al90 -4.89 5.82 15.91; O97 -2.02 6.76 17.57; O101 0.99 8.26 17.53; H102 1.77 8.68 17.94; O107 -4.80 5.19 17.52; H108 -4.21 5.60 18.16; Si133 -1.79 7.06 19.16; C134 -0.28 6.13 19.74; H135 0.61 6.48 19.21; H136 -0.11 6.25 20.81; H137 -0.39 5.05 19.55; C138 -1.67 8.90 19.46; H139 -2.59 9.41 19.15; H140 -0.83 9.33 18.90; H141 -1.51 9.12 20.52; C142 -3.26 6.43 20.13; H143 -3.11 6.65 21.19; H144 -3.40 5.35 20.06; H145 -4.20 6.92 19.84"}, "difference_spectrum": {"about": "r²SCAN+rVV10's harmonic spectrum of the moving groups alone, after the step less before, for a field along the normal, with Gaussian lines 20 cm⁻¹ wide at half height. These are its largest peaks above 950 cm⁻¹ that come from the bands given, each as the km/mol of one line of the same height. A band that only shifts makes a loss beside a gain, though one of the two can be too low or too weak to be listed. Gases aren't included. Nor are any groups that were held, whose intensities can change by as much or more, as an adsorbate screens or turns them.", "peaks": [{"per_cm": 3813, "mostly": "O–H stretch of weakly hydrogen-bonded OH on Al"}, {"per_cm": 3751, "mostly": "O–H stretch of weakly hydrogen-bonded OH on Al"}, {"per_cm": 3690, "mostly": "O–H stretch of hydrogen-bonded OH on Al"}, {"per_cm": 3083, "gain": 18, "mostly": "antisymmetric C–H stretch of CH₃ on Si"}, {"per_cm": 3006, "gain": 1.4, "mostly": "symmetric C–H stretch of CH₃ on Si"}, {"per_cm": 1466, "mostly": "antisymmetric deformation of CH₃ on Si"}, {"per_cm": 1267, "gain": 20, "mostly": "umbrella of CH₃ on Si"}, {"per_cm": 1042, "mostly": "Si–O stretch of O on Al and Si"}], "held_groups": "By PBEsol's forces in fields of ±0.1 V/Å, and with each bond as a local mode, the held bonds' stretches' summed normal intensity goes from 123 to 117 km/mol for 6 N–H and from 31 to 21 km/mol for 3 O–H."}, "run_times": ["r²SCAN+rVV10 relaxation in VASP, after a rough warm-up in PBEsol, 2 runs (132 to 144 atoms): 331 to 924 s each on 32 vCPUs (AMD EPYC, Intel Xeon).", "r²SCAN+rVV10 force constants and dipole derivatives by finite differences in VASP, after a rough warm-up in PBEsol, 5 runs (132 to 144 atoms): 880 to 8,652 s each on 32 vCPUs (AMD EPYC).", "r²SCAN+rVV10 forces in two fields along the normal in VASP, after a rough warm-up in PBEsol, 2 runs (132 to 144 atoms): 475 to 539 s each on 32 vCPUs (AMD EPYC).", "rev-vdW-DF2 relaxation in VASP, after a rough warm-up in PBEsol, 2 runs (132 to 144 atoms): 768 to 872 s each on 16 vCPUs (AMD EPYC).", "rev-vdW-DF2 force constants and dipole derivatives by finite differences in VASP, after a rough warm-up in PBEsol, 5 runs (132 to 144 atoms): 767 to 5,744 s each on 16 vCPUs (AMD EPYC, Intel Xeon).", "rev-vdW-DF2 forces in two fields along the normal in VASP, after a rough warm-up in PBEsol, 2 runs (132 to 144 atoms): 478 to 540 s each on 16 vCPUs (AMD EPYC).", "PBEsol relaxation in VASP, after a rough warm-up in PBEsol, 2 runs (132 to 144 atoms): 342 to 667 s each on 16 vCPUs (AMD EPYC).", "PBEsol force constants and dipole derivatives by finite differences in VASP, after a rough warm-up in PBEsol, 5 runs (132 to 144 atoms): 384 to 2,708 s each on 16 vCPUs (AMD EPYC, Intel Xeon).", "PBEsol Born charges by perturbation theory in VASP, after a rough warm-up in PBEsol, 2 runs (132 to 144 atoms): 1,547 to 2,191 s each on 16 vCPUs (AMD EPYC).", "PBEsol forces in two fields along the normal in VASP, after a rough warm-up in PBEsol, 2 runs (132 to 144 atoms): 318 to 362 s each on 16 vCPUs (AMD EPYC)."]}